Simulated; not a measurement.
{"step": "CHCHCHCHCH* → CHCHCCHCH* + H*", "face": "Rh(100)", "about": "Part of a network of reactions for the thermal atomic layer deposition of Rh on itself. The slab was cut from the crystal at rev-vdW-DF2's lattice (a = 3.811 Å), and is 7.6 Å thick, with its lowest 60% of atoms held. In rev-vdW-DF2 its surface energy is 14% above that of the lowest face that was tried, (111). In rev-vdW-DF2's tests of this slab with Cl, CO and an adatom, a finer k-mesh than the energies' moved an energy of adsorption by up to 0.01 eV (0.6%), a wider cell (where the site was the same) by 0.007 eV (0.4%), and more held layers by 0.02 eV (1.1%), where the percentages are of those energies' mean size.", "method": "Plane-wave PAW DFT in our DFT code. rev-vdW-DF2 made the structures and vibrations, from starts that learned potentials proposed, and r²SCAN+rVV10, optB88-vdW and RPBE are single points on those structures. optB88-vdW is close kin to rev-vdW-DF2, so their agreement shows little, and RPBE has no dispersion, so it binds large fragments too weakly. A star marks what is adsorbed. Each fragment is alone in its cell on a clean face, where a film that grows is crowded and rough. Energies are electronic, with no zero-point energy unless they say so. The slab is Rh80, with its lowest 48 atoms held, in a cell of 1.16 nm² by 25 Å, with a dipole correction. Its k-mesh is 2×2 shifted for structures and 3×3 for energies, which are extrapolated from a Gaussian smearing of 0.2 eV. Each energy had a search for lower electronic states. rev-vdW-DF2's also tested for a magnet, and the other methods have spin only where it found one. Wavenumbers are with the slab held still, so by the reduced mass the stretch of a bond to one of its atoms is too low, by up to about half where that atom is much the lighter. Reactants and products are each at their lowest found, and apart, from runs that aren't among those timed here. Atoms count as bonded within 1.22 times the sum of their covalent radii plus 0.1 Å, and hollows of different stacking aren't told apart.", "search": "The learned potential PET-MAD began 18 scans and 40 guesses with the bonds half made, and refined the lowest, which it also tried at 24 other places. Another learned potential climbed from 32 copies of the lowest tops. DFT tried 1 of the lowest paths, and a lower one may exist. Moves between sites and conformers are taken to be faster than the step. One calculator jumped between all these structures, which is the likely cause of any warning on its trajectory's energy.", "known_errors": ["Against 15 barriers of small molecules on Ru, Rh, Ir and NiAl, derived from measurements (three are those of functionals that match molecular beams, one of them RPBE), the mean absolute error was 0.41 eV (46% of the mean size) in rev-vdW-DF2, 0.50 (55%) in r²SCAN+rVV10, 0.35 (39%) in optB88-vdW and 0.16 (18%) in RPBE. On average rev-vdW-DF2 put the 7 from the gas 0.56 eV (77%) too low, the 5 splittings on the surface 0.29 eV (31%) too low and the 3 recombinations 0.28 eV (22%) too high. In rev-vdW-DF2, 29 differences between them of over 0.2 eV (0.87 on average) were 58% off, and 86% had the right sign. So rev-vdW-DF2 missed our pass mark (0.2 eV and 25%, with differences under 50% off and 85% right in sign). RPBE met it. Trends between faces are barely tested. No measured case had a halogen, a precursor or a large ligand, or was on Mo or a silicide.", "A random 162 steps were searched again on PET-MAD alone, about three times as hard and from another seed. In rev-vdW-DF2 its top was over 0.1 eV lower (about 14% of a typical barrier) in 24, and that much higher in 11. Only 10 of the lower ones were converged saddles that lead to the products, and those were at most 0.5 eV lower.", "As a test of the program alone, VASP made r²SCAN+rVV10 single points on the same structures for 1099 steps of smaller fragments without spin. Its barriers differed from our DFT code's by a mean 0.004 eV (0.6% of their mean size), and by at most 0.03."], "outcome": "The top is a saddle that was converged on DFT's forces, with a negative curvature along its mode. DFT relaxations from its two sides gave the structures before and after it. Those could stop at 0.05 eV/Å, so either may be a shelf and no true minimum.", "top_above_the_reactants_eV": {"rev-vdW-DF2": 0.14, "r²SCAN+rVV10": 0.14, "optB88-vdW": 0.17, "RPBE": 0.18, "range": "0.04 eV, 25% of their mean size (0.03 eV without RPBE)"}, "reaction_energy_eV": {"rev-vdW-DF2": -0.42, "r²SCAN+rVV10": -0.47, "optB88-vdW": -0.42, "RPBE": -0.39, "range": "0.08 eV, 19% of their mean size (0.05 eV without RPBE)", "signs": "agree"}, "rates": {"about": "By transition-state theory, at kT/h over the highest in free energy of the top and the two sides, with no tunnelling, diffusion or count of equivalent paths. Where two fragments meet, a constant is per site, and is to be multiplied by both coverages. The adsorbate's atoms vibrate harmonically on a rigid slab, with imaginary modes and those under 50 cm⁻¹ raised to that, which understates the entropy of what is loosely bound.", "°C": [200, 300, 400], "forward": {"rev-vdW-DF2_zero_point_change_to_the_top_eV": -0.1, "rev-vdW-DF2_prefactor_over_the_top_at_300_°C_per_s": "9.0e+12", "log10_rate_constant_per_s": {"rev-vdW-DF2": [12.4, 12.6, 12.7], "r²SCAN+rVV10": [12.5, 12.6, 12.7], "optB88-vdW": [12.1, 12.3, 12.5], "RPBE": [12.0, 12.2, 12.4], "range": [0.5, 0.4, 0.3], "range_without_RPBE": [0.4, 0.3, 0.2]}}, "backward": {"rev-vdW-DF2_zero_point_change_to_the_top_eV": 0.0, "rev-vdW-DF2_prefactor_over_the_top_at_300_°C_per_s": "5.2e+12", "log10_rate_constant_per_s": {"rev-vdW-DF2": [6.8, 7.8, 8.6], "r²SCAN+rVV10": [6.2, 7.4, 8.2], "optB88-vdW": [6.4, 7.5, 8.3], "RPBE": [6.6, 7.7, 8.5], "range": [0.6, 0.4, 0.4], "range_without_RPBE": [0.6, 0.4, 0.4]}}}, "in_rev-vdW-DF2": {"apart": {"CHCHCHCHCH*": "C to 2 Rh (×5); H to 1 Rh", "CHCHCCHCH*": "C to 2 Rh (×3); C to 1 Rh (×2)", "H*": "H to 2 Rh"}, "along_the_path": {"before": {"eV_against_the_top_on_the_structures_mesh": -0.14, "parting_C5–H6_Å": 1.18, "bonded": "C to 2 Rh (×5); H to 1 Rh"}, "top": {"eV_against_the_top_on_the_structures_mesh": 0.0, "parting_C5–H6_Å": 1.53, "bonded": "C to 2 Rh (×5); H to 1 Rh"}, "after": {"eV_against_the_top_on_the_structures_mesh": -0.54, "parting_C5–H6_Å": 2.75, "bonded": "C to 2 Rh (×3); C to 1 Rh (×2); H to 2 Rh"}}, "at_the_top": {"bonds_to_the_slab_Å": {"C1–Rh(s)": [2.02, 2.08], "C3–Rh(s)": [2.47, 2.53], "C5–Rh(s)": [2.07, 2.08], "H6–Rh(s)": [1.62], "C7–Rh(s)": [2.47, 2.54], "C9–Rh(s)": [2.02, 2.08]}, "own_bonds_Å": {"C1–C3": 1.43, "C3–C5": 1.44, "C5–C7": 1.44, "C7–C9": 1.43}, "bader_charge_e": -0.54, "bader_charges_e": {"C1": -0.22, "C3": -0.06, "C5": -0.19, "C7": -0.06, "C9": -0.22}, "work_function_eV": {"clean": 5.37, "with_it": 4.75}, "d_band_centre_of_the_bonded_atoms_when_clean_eV": -1.7, "largest_move_of_a_slab_atom_Å": 0.14, "wavenumbers_cm-1": "736i 126 250 256 358 359 393 476 487 529 532 567 626 710 714 822 860 959 1025 1142 1151 1167 1179 1334 1372 1874 2978 2979 2998 3000", "structure_Å": "C1 0.00 0.00 1.61; H2 -0.06 0.83 2.34; C3 -0.58 -1.26 1.99; H4 -1.31 -1.27 2.81; C5 -0.03 -2.52 1.55; H6 1.49 -2.52 1.70; C7 -0.58 -3.78 1.99; H8 -1.32 -3.77 2.81; C9 0.00 -5.04 1.61; H10 -0.06 -5.87 2.34; Rh(s) -1.40 0.19 0.09; Rh(s) 1.32 0.17 0.09; Rh(s) -1.48 -2.53 0.07; Rh(s) 1.44 -2.52 0.08; Rh(s) -1.40 -5.24 0.09; Rh(s) 1.32 -5.22 0.09"}}, "run_times": ["a search for a fragment's poses with the learned potential PET-MAD (90 atoms): 571 s on 16 vCPUs (Intel Xeon).", "a search for a step's saddles with the learned potential PET-MAD (90 atoms): 939 s on 16 vCPUs (Intel Xeon).", "rev-vdW-DF2 search for a saddle and its ends in our DFT code, with the learned potential PET-MAD choosing the steps (90 atoms): 511 s on 16 vCPUs (AMD EPYC).", "rev-vdW-DF2 relaxation of a slab in our DFT code (80 atoms): 67 s on 16 vCPUs (Intel Xeon).", "rev-vdW-DF2 single point on a slab in our DFT code, with a search for lower electronic states, 3 runs (80 to 90 atoms): 36 to 620 s each on 16 vCPUs (AMD EPYC).", "r²SCAN+rVV10 single point on a slab in our DFT code, with a search for lower electronic states, 2 runs (80 to 90 atoms): 157 to 190 s each on 16 vCPUs (AMD EPYC).", "optB88-vdW single point on a slab in our DFT code, with a search for lower electronic states, 2 runs (80 to 90 atoms): 63 to 129 s each on 16 vCPUs (AMD EPYC, Intel Xeon).", "RPBE single point on a slab in our DFT code, with a search for lower electronic states, 2 runs (80 to 90 atoms): 153 to 186 s each on 16 vCPUs (Intel Xeon).", "searches for saddles and their ends with a learned potential, and not DFT (90 atoms): 20 s on one shared H100.", "rev-vdW-DF2 force constants of an adsorbate by finite differences in our DFT code, 2 runs (90 atoms): 683 to 2,002 s each on 16 vCPUs (AMD EPYC, Intel Xeon)."]}